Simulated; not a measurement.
{"formula": "Ba2NiMoO6", "space_group": "Fm-3m", "property": "barrier to an ion's migration", "of": {"ion": "Ba", "charge": 2, "mechanism": "interstitial", "path": "the easiest"}, "method": {"name": "a search for hops in the learned potential PET-OMat, which gave no path to be calculated in r²SCAN+U (U = 2.4 eV on Ni and 2.7 eV on Mo)", "program": "UPET 0.3.1 and ASE 3.30", "known_error": "For insulators' own interstitials we have compared only four barriers with measurements, and plain r²SCAN was 0.2 to 0.4 eV too low for F in three fluorites, and 0.06 for Ag in AgBr; none of those tests was on a magnet."}, "notes": ["Within one search, any second potential only recalculates the energies, with no atom moved, and its figures aren't given here.", "The remaining notes are on the crystal's structure and ground state.", "In our tests on oxides of divalent Mn or Ni, the gap in r²SCAN with a U was mostly too narrow, by up to 1.8 eV.", "r²SCAN+U can choose the wrong magnetic order, or give one to a crystal that really has none."], "values": {"barrier_eV": null}, "structure": {"cell": {"a": 8.068}, "sites": [["Ba", "8c", 0.25, 0.25, 0.25], ["Ni", "4a", 0, 0, 0], ["Mo", "4b", 0.5, 0.5, 0.5], ["O", "24e", 0.2613, 0, 0]], "relaxed_in": "r²SCAN+U (U = 2.4 eV on Ni and 2.7 eV on Mo)", "starting_structure": "a measured one from the Crystallography Open Database"}, "ground_state": {"method": "r²SCAN+U", "program": "dft", "energy_above_hull_meV_per_atom": 0, "magnetic_order": "antiferromagnetic"}, "notes_on_the_results": {"notes": ["No barrier is given, since in the learned potential PET-OMat the extra Ba takes a site of Ni and pushes that atom out, which would then move on in its place.", "The search ran in the learned potential PET-OMat, in a supercell of 80 atoms that repeats every 11.4 Å, with the crystal's lattice held. The interstitial and its saddles were then relaxed again in a cell of 320 atoms (16.1 Å), whose energies are given. The potential has no notion of charge.", "The interstitial can rest in several forms. The lowest turned up only along one of the paths, and is at (0.00, 0.50, 0.50), with 6 O at 2.31 to 2.39 Å and 1 Ni at 3.29 Å (1 atom of Ni has moved 3.3 Å). Form A, which is 2.18 eV higher, is at (0.06, 0.42, 0.45), with 3 O at 2.27 Å and 1 Ni at 2.50 Å (1 atom of Ni has moved 1.6 Å). Form B, which is 2.43 eV higher, is a pair of Ba atoms 2.67 Å apart that share one Ba site. Form C, which is 2.20 eV higher, is at (0.04, 0.19, 0.19), with 5 O at 2.27 to 2.65 Å, 1 Ni at 2.64 Å and 2 Ba at 2.74 to 2.97 Å.", "Energies are counted from the interstitial's lowest form. The interstitial's lowest hops are one from form A to form A, of 1.44 Å, with its saddle at 2.22 eV; one from form A to form C, of 1.44 Å, at 2.54 eV; one from form A to form A, of 0.97 Å along ⟨100⟩, at 2.56 eV; one from form C to form B, in which 2 atoms move together, by 1.33 and 0.79 Å, at 2.71 eV in the smaller cell. A saddle that is given only for the smaller cell couldn't be followed into the larger. Of 8 candidate hops, 7 were followed to a saddle, and 3 of those proved to be several hops in a row.", "As the potential relaxes them, without DFT, the hops that it followed to a saddle cross the crystal in all three directions at 2.71 eV, which fails a check and may be far off. That figure doesn't count as a value. As the potential relaxes it, a form of the interstitial has equivalent places 0.7 Å apart, which the search counts as one. No saddle was sought for the step between them, so if the path needs that step, the barrier may be higher. Every barrier, place, length and energy here, but the perfect crystal's, comes from structures that the learned potential relaxed and DFT didn't."]}, "run_times": {"this_property": ["The learned potential PET-OMat, relaxations and nudged elastic bands for an interstitial's hops, then single points of the smaller cell in MACE-MPA-0 (81 atoms, at least 7 paths, minima and saddles relaxed again with 321 atoms): 41 min on 16 vCPUs (AMD EPYC)."]}}